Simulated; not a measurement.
{"formula": "Rb4ScPa3Te8", "space_group": "R-3m", "property": "magnetic ground state among collinear orders", "method": {"name": "r²SCAN+rVV10", "program": "dft", "known_error": "On compounds of Ce, Yb and the actinides in our tests, it told rightly whether a magnet has a net moment or is an antiferromagnet in 29 of 41, and gave moments to 30 of 43 that have no magnetic order. Its competing phases and elements may have used any of our builds. Put on one zero, their energies agreed within 0.13 meV per atom in nine of ten, but about one magnetic run in fifty ended in another state."}, "notes": ["The moments are spins alone, and a site's is that within a sphere whose radius is about 0.4 of its atom's shortest bond.", "A label such as Te1 counts that element's sites, in the structure's order.", "The values with spin–orbit coupling rest on a further run, with no atom moved and the spins started along c. All the others leave it out.", "Few compounds of Pa have been made, so a missing competing phase is likelier than usual.", "A partly filled 5f shell has several states in r²SCAN, and a calculation can end in one that is up to 0.1 eV per atom above the lowest, with another gap and another ranking of the magnetic orders.", "The moments on protactinium are the spins alone, without the orbital moment, which opposes the spin and is usually as large or larger. The real moments on protactinium, and their order, may be quite different, or they may vanish.", "The ground state's band edges weren't searched for again with spin–orbit coupling, so its gap with that may be too wide. The ground state's two gaps alone don't show whether spin–orbit coupling has inverted the bands."], "caution": "Some of these results are doubtful; see the notes after them.", "structure": {"cell": {"a": 8.828, "c": 25.803}, "sites": [["Rb", "3a", 0, 0, 0], ["Rb", "9e", 0.5, 0, 0], ["Sc", "3b", 0, 0, 0.5], ["Pa", "9d", 0.5, 0, 0.5], ["Te", "6c", 0, 0, 0.2376], ["Te", "18h", 0.1596, 0.8404, 0.5676]], "relaxed_in": "r²SCAN+rVV10", "starting_structure": "a calculated one from the Alexandria database"}, "values": {"magnetic_order": "antiferromagnetic", "kind_of_order_is_decided_in_this_method": true, "net_moment_μB_per_formula_unit": 0.0, "site_moments_μB": {"Sc": [0.17, -0.17], "Pa": [1.45, -1.45], "Te1": [0.04, -0.04]}, "with_spin_orbit": {"sizes_of_spin_moments_μB": {"Sc": 0.18, "Pa": 1.35}}, "without_it_on_the_same_k_points": {"sizes_of_spin_moments_μB": {"Sc": 0.17, "Pa": 1.45}}}, "ground_state": {"method": "r²SCAN+rVV10", "program": "dft", "energy_above_hull_meV_per_atom": 11}, "notes_on_the_results": {"notes": ["By their coarse meshes of k-points, the list's energies can be several meV off.", "Spins are parallel out to 8.83 Å, and opposed in all of the Pa–Pa pairs at 8.97 Å and in all at 10.00 Å. The spins form alternating (001) layers, 8.6 Å apart.", "This is the lowest state found from seven collinear starts. The list's distances and energies, per Pa, are from rougher runs with fewer k-points, on the structure relaxed from parallel spins. With the two compared states relaxed and with the full k-points, this state lies 4.5 meV per Pa below parallel spins. The list leaves out further states, from +133 up.", "In r²SCAN+rVV10, a gap as narrow as this crystal's is often half the real one, or less."]}}